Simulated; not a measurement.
{"formula": "Hf7TiO16", "space_group": "P1", "property": "surface energy and band edges", "of": {"face": "(1 0 0)", "terminations": ["half a plane of O, with 2 O at 0.38 Å and O at 0.50 Å beneath it as cut", "half a plane of O, with 2 O at 0.76 Å beneath it as cut"]}, "method": {"name": "r²SCAN on a slab", "program": "dft"}, "notes": ["The cut leaves half of one plane on each side, and a face that ends in a whole plane can have very different values.", "The cut breaks 14.4 Hf–O (2.02 to 2.27 Å) and 2.2 Ti–O (2.04 Å) bonds per nm², for the two new faces together.", "The slab's two sides differ, so its energy and stress are their means, and any pair of numbers is in the order of the terminations.", "The slab is bare and stoichiometric. A learned potential (PET-OMat) chose its cut.", "The values leave out spin–orbit coupling.", "The remaining notes are on the crystal's structure and ground state.", "In a wide-gap oxide of Ti, V, Nb, Ta, Mo or W, the gap in r²SCAN is typically 0 to 15% below the measured edge of absorption, by our tests."], "caution": "Some of these results are doubtful; see the notes after them.", "values": {"mean_surface_energy_J_per_m2": null, "ionisation_energy_eV": null, "electron_affinity_eV": null}, "structure": {"cell": {"a": 7.06, "b": 7.124, "c": 7.235, "alpha": 118.87, "beta": 119.17, "gamma": 90.49}, "sites": [["Hf", "1a", 0, 0, 0], ["Hf", "1a", 0.0075, 0.5163, 0.0634], ["Hf", "1a", 0.0269, 0.5351, 0.5632], ["Hf", "1a", 0.4781, 0.4805, 0.4979], ["Hf", "1a", 0.4913, 0.5043, 0.9958], ["Hf", "1a", 0.5164, 0.0303, 0.5565], ["Hf", "1a", 0.9709, 0.9864, 0.4948], ["Ti", "1a", 0.5167, 0.0335, 0.071], ["O", "1a", 0.0901, 0.3517, 0.2545], ["O", "1a", 0.1578, 0.5201, 0.8902], ["O", "1a", 0.1704, 0.915, 0.8098], ["O", "1a", 0.2937, 0.1664, 0.6597], ["O", "1a", 0.3516, 0.706, 0.3921], ["O", "1a", 0.3646, 0.1249, 0.3001], ["O", "1a", 0.3793, 0.6273, 0.7487], ["O", "1a", 0.4819, 0.3355, 0.1593], ["O", "1a", 0.5891, 0.8594, 0.2433], ["O", "1a", 0.6491, 0.0246, 0.9026], ["O", "1a", 0.6568, 0.4096, 0.7998], ["O", "1a", 0.8001, 0.6686, 0.6678], ["O", "1a", 0.8363, 0.2129, 0.3938], ["O", "1a", 0.8638, 0.6293, 0.3029], ["O", "1a", 0.8755, 0.1294, 0.7555], ["O", "1a", 0.9851, 0.8443, 0.1669]], "relaxed_in": "r²SCAN", "starting_structure": "an ordered model of a disordered alloy, made by putting other elements into a structure from the Materials Project or the Crystallography Open Database and relaxing it with the learned potential PET-OMat", "slab": {"atoms": 144, "thickness_A": 17.5, "surface_cell": {"a": 7.23, "b": 12.48, "gamma": 91.6}}}, "ground_state": {"method": "r²SCAN", "program": "dft", "energy_above_hull_meV_per_atom": 38, "magnetic_order": "none"}, "notes_on_the_results": {"notes": ["As cut, the slab has an electric field inside, from a polar cut or from charge that passes between its sides, and it wasn't relaxed. Another termination of this face needn't have one. Such a field tilts a slab's levels, and makes its energy depend on its thickness. So its figures are unreliable, and none is given as a value."], "on_the_method": {"known_error": "None applies, since it gives no value."}}, "run_times": {"this_property": ["The learned potential PET-OMat, first guess at the structure, which DFT may not use (24 atoms): 14 s on 4 vCPUs (AMD EPYC).", "The learned potential PET-OMat, screening and relaxations of candidate slabs, 5 runs (at most 128 atoms): from 2.8 min to 6.6 min (both of those: 1 face) on 16 vCPUs, summing to 25 min.", "r²SCAN single point, 33 runs: from 23 s (96 atoms, 2 k-points, cell with vacuum) to 21 min (144 atoms, 40 k-points, cell with vacuum) on 16 vCPUs, summing to 2.6 h.", "r²SCAN single point, 7 runs: from 28 s (24 atoms, 45 k-points) to 4.4 min (96 atoms, 6 k-points, cell with vacuum) on 4 vCPUs, summing to 8.7 min.", "r²SCAN relaxation in a fixed cell (96 atoms, 6 k-points, cell with vacuum, 7 steps): 7 s on one H100 GPU.", "r²SCAN relaxation in a fixed cell (144 atoms, 6 k-points, cell with vacuum, 8 steps): 6.7 min on 16 vCPUs (Intel Xeon).", "r²SCAN single point with band energies (144 atoms, 6 k-points, bands at 17 k-points, cell with vacuum): 5.6 min on 16 vCPUs (AMD EPYC).", "r²SCAN single point with band energies (24 atoms, 3×3×3 k-mesh, bands at 1 k-point): 28 s on 4 vCPUs (AMD EPYC).", "HSE06 single point with band energies (24 atoms, 3×3×3 k-mesh, bands at 2 k-points): 59 s on 16 vCPUs (AMD EPYC).", "HSE06 single point (96 atoms, 2 k-points, cell with vacuum): 62 min on 16 vCPUs (AMD EPYC).", "Together these used 68 vCPU-hours and 7 s of an H100.", "These runs were for 12 cuts of its faces together."]}}